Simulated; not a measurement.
{"formula": "GeF3", "space_group": "P4_2/mcm", "property": "spin–orbit splittings at the band edges", "method": {"name": "r²SCAN with spin–orbit coupling", "program": "dft", "known_error": "In our tests on 11 semiconductors with no atom heavier than tellurium, r²SCAN's split-off energies were typically 5% under the measured ones (in Carrier and Wei, arXiv:cond-mat/0403409), while its gaps are usually too narrow, and its spin splittings have had only one test against measurement (Sakano et al., arXiv:1205.3005)."}, "notes": ["The bands, and so the gap, were made self-consistent with spin–orbit coupling, with no atom moved.", "The crystal has an inversion, which with time reversal keeps every level twofold, so no band's spins are split.", "The remaining notes are on the crystal's structure and ground state.", "The gap of a halide in r²SCAN is typically 25 to 35% too narrow, by our tests."], "caution": "The crystal's structure or ground state is in some doubt; see the notes after the results.", "values": {"r²SCAN_gap_without_the_coupling_eV": 4.47, "r²SCAN_gap_with_the_coupling_eV": 4.46, "valence_top_at": "X", "conduction_bottom_at": "X", "valence_spin_splitting_meV": 0, "valence_spin_splitting_coefficient_α_eV_Å": 0, "conduction_spin_splitting_meV": 0, "conduction_spin_splitting_coefficient_α_eV_Å": 0}, "structure": {"cell": {"a": 4.68, "c": 8.794}, "sites": [["Ge", "2a", 0, 0, 0], ["Ge", "2d", 0.5, 0.5, 0.25], ["F", "4i", 0.2709, 0.2709, 0], ["F", "8o", 0.1969, 0.1969, 0.3564]], "relaxed_in": "r²SCAN", "starting_structure": "a guess, made by putting other elements into another crystal's structure, and relaxing or resizing it with learned potentials"}, "ground_state": {"method": "r²SCAN", "program": "dft", "energy_above_hull_meV_per_atom": 52, "magnetic_order": "none"}, "notes_on_the_results": {"notes": ["Without the coupling, neither edge is a threefold level that lies clear of the other bands, so no split-off energy is given.", "The remaining notes are on the crystal's structure and ground state.", "Another structure of this formula, one built by analogy in space group Fm-3m, lies 18 meV per atom below the crystal."]}, "run_times": {"this_property": ["r²SCAN+SOC single point with band energies (16 atoms, 75 k-points, with a search for the band edges over many further k-points): 8 s on 16 vCPUs (AMD EPYC)."]}}